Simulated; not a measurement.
{"formula": "Zr7Te", "space_group": "Fm-3m", "property": "Bader charges", "method": {"name": "r²SCAN, with Bader's analysis of the density", "program": "our DFT code", "known_error": "In our tests on over 100 crystals, our DFT code's and VASP's mean charges of an element differed by 0.01 e in the median, and by about 0.3 e at most, in perchlorates, where our DFT code's match a calculation with all the electrons."}, "notes": ["Sites are numbered by element in the order of the structure's list, and are given only where an element's atoms differ by 0.05 e or more.", "A Bader charge is not an oxidation state: in a salt it's usually smaller, and in an alloy it also counts how the atoms share the space.", "Our own script averages the atoms' charges, and gives any maximum of the density on a bond between two like atoms of a non-metal or metalloid to those atoms.", "Electrons between the atoms, as in an electride, count as an atom's unless the density has a maximum there.", "The values leave out spin–orbit coupling."], "structure": {"cell": {"a": 8.979}, "sites": [["Zr", "4a", 0, 0, 0], ["Zr", "24d", 0, 0.25, 0.25], ["Te", "4b", 0.5, 0.5, 0.5]], "relaxed_in": "r²SCAN", "starting_structure": "a calculated one from the Alexandria database"}, "values": {"mean_charges_e": {"Zr": 0.21, "Te": -1.47}, "charges_of_unlike_sites_e": {"Zr1": 0.0, "Zr2": 0.25}, "mean_basin_volumes_Å3": {"Zr": 21.5, "Te": 30.3}}, "ground_state": {"method": "r²SCAN", "program": "our DFT code", "energy_above_hull_meV_per_atom": 108, "magnetic_order": "none"}, "run_times": {"this_property": ["Our DFT code, r²SCAN single point with Bader charges (8 atoms, 8×8×8 k-mesh): 13 s on 4 vCPUs (AMD EPYC)."]}}